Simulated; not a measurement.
{"formula": "Na3TmBi2S6", "space_group": "C2/m", "property": "effective masses", "method": {"name": "r²SCAN without spin–orbit coupling or phonons, as the bare bands' conductivity masses, averaged over each edge's carriers at 300 K", "program": "Our DFT code and BoltzTraP2 26.3.1", "known_error": "Without spin–orbit coupling, masses in compounds of Tl, Pb, Bi, Po or At can be far off, and in our tests on two lead chalcogenides were about four times the measured ones or more."}, "notes": ["A carrier's mass is the harmonic mean over directions.", "The distance to the next band is the least at one k-point, among the states within 0.1 eV of the edge.", "Spin–orbit coupling on its heavy atoms can change the masses markedly.", "Real 4f levels, which are left out, can lie within the gap, and then take the place of a band edge.", "Coordinates of k are in the reciprocal axes of the conventional cell.", "The remaining notes are on the crystal's structure and ground state.", "Tm is calculated as trivalent, with its 4f electrons held in the core, so their moment and levels are left out. Its PAW file is pslibrary's, regenerated with an added f projector that was set by agreement with VASP.", "Tm's empty 4f level may really lie below the conduction band, and narrow the gap.", "Without spin–orbit coupling, the gap in r²SCAN of a compound of Pb, Bi or Po can be far wider than the real one, as it is in PbTe and Bi₂Te₃.", "With spin–orbit coupling a gap in r²SCAN is usually too narrow, so it needn't be nearer the real one than the gap without.", "The ground state's values with spin–orbit coupling are our DFT code's without it, plus the changes that VASP finds in r²SCAN, since our DFT code can't add it with our PAW files that hold 4f electrons in the core."], "caution": "The crystal's structure or ground state is in some doubt; see the notes after the results.", "values": {"electron_mass_mₑ": 0.58, "electron_masses_by_direction_mₑ": {"along b": 0.39, "along a": 0.39, "normal to the ab plane": 22}, "electron_density_of_states_mass_mₑ": 1.4, "effective_density_of_conduction_states_at_300_K_per_cm3": 4.1e+19, "conduction_bottom_at": "Γ", "distance_to_the_next_conduction_band_eV": 0.85, "hole_mass_mₑ": 0.66, "hole_masses_by_direction_mₑ": {"at 2° from a": 0.35, "along b": 0.81, "at 2° from the normal to the ab plane": 2.1}, "hole_density_of_states_mass_mₑ": 1.2, "effective_density_of_valence_states_at_300_K_per_cm3": 3.2e+19, "valence_top_at": "zone-boundary point k = (0, 1, 0)", "distance_to_the_next_valence_band_eV": 0.54}, "structure": {"cell": {"a": 6.95, "b": 12.041, "c": 7.059, "beta": 109.2}, "sites": [["Na", "2a", 0, 0, 0], ["Na", "4g", 0, 0.3288, 0], ["Tm", "2d", 0, 0.5, 0.5], ["Bi", "4h", 0, 0.166, 0.5], ["S", "4i", 0.2557, 0, 0.7331], ["S", "8j", 0.2389, 0.339, 0.7332]], "relaxed_in": "r²SCAN", "starting_structure": "a calculated one from the Alexandria database"}, "ground_state": {"method": "r²SCAN", "program": "our DFT code", "energy_above_hull_meV_per_atom": 2, "magnetic_order_without_4f_moments": "none"}, "notes_on_the_results": {"notes": ["The remaining notes are on the crystal's structure and ground state.", "The ground state's band edges weren't searched for again with spin–orbit coupling, so its gap with that may be too wide."]}, "run_times": {"this_property": ["Our DFT code, r²SCAN single point with band energies, 6 runs (12 atoms, 36 k-points): from 4 s (bands at 64 k-points) to 15 s (bands at 320 k-points) on 16 vCPUs, summing to 49 s.", "Our DFT code, r²SCAN single point with band energies (12 atoms, 36 k-points, bands at 1 k-point): 12 s on 4 vCPUs (Intel Xeon).", "BoltzTraP2, band interpolation and Boltzmann transport (12 atoms, 4 bands, 701 irreducible k-points): 48 s on 4 vCPUs (AMD EPYC).", "Together these used 17 vCPU-minutes."]}}